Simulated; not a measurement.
{"formula": "NiS", "space_group": "P6_3/mmc", "property": "relaxed structure and ground state", "method": {"name": "vdW-DF3-opt2", "program": "VASP 6.6.1", "in_general": "The crystal is relaxed with density functional theory in VASP, a plane-wave PAW code, using vdW-DF3-opt2, a nonlocal van der Waals functional, with spin. DFT starts from a learned potential's guess (PET-MAD or PET-OMat) where that lies near the starting structure, and from the starting structure too where the guess goes far. A few collinear magnetic orders are tried wherever a moment survives, and the relaxation keeps the starting symmetry unless such an order lowers it. All this is at 0 K, for perfectly ordered crystals, without zero-point energy, spin–orbit coupling or a Hubbard U. VASP gives the energies, forces and stresses, and our own optimiser moves the atoms and the cell, with the stress corrected for the finite cutoff."}, "values": {"volume_Å3_per_atom": 13.16, "density_g_per_cm3": 5.72, "formation_energy_eV_per_atom": -0.368, "band_gap_eV": 0.0, "magnetic_order": "none"}, "structure": {"cell": {"a": 3.432, "c": 5.16}, "sites": [["Ni", "2a", 0, 0, 0], ["S", "2c", "1/3", "2/3", 0.25]], "relaxed_in": "vdW-DF3-opt2", "starting_structure": "a measured one from the Crystallography Open Database", "before_relaxation": {"space_group": "P6_3/mmc", "cell": {"a": 3.439, "c": 5.351}, "sites": [["Ni", "2a", 0, 0, 0], ["S", "2c", "1/3", "2/3", 0.25]]}}, "measured": ["Measured at 300 K: a = 3.439 Å and c = 5.351 Å (Trahan et al., Physical Review B, 1970; COD 9009240). The relaxed volume is 4.0% smaller."], "notes_on_the_results": {"notes": ["Relaxed NiS: space group P6_3/mmc, 4 atoms in the primitive cell, 13.16 Å³ per atom, 5.72 g/cm³", "Neighbours: Ni has 6 S at 2.36 Å and 2 Ni at 2.58 Å [NiS₆ octahedron, angles 87 to 93°]. S has 6 Ni at 2.36 Å.", "Formation energy: −0.368 eV per atom, from ferromagnetic fcc Ni (space group Fm-3m) and orthorhombic S₈ (space group Fddd).", "Magnetism: no moments. No lower state came from starting with parallel or opposed spins.", "Band gap (vdW-DF3-opt2): none, so it is a metal. The density of states at the Fermi level, averaged over about 0.1 eV, is 0.61 per eV per atom."]}, "run_times": {"this_calculation": ["VASP, vdW-DF3-opt2 single point, 11 runs (light settings): from 15 s (4 atoms, 486 k-points) to 97 s (8 atoms, 300 k-points, spin-polarised) on 16 vCPUs, summing to 9.7 min.", "The learned potential PET-OMat, finite-difference Hessian to precondition DFT's relaxation, 2 runs (4 atoms): 10 s each on 4 vCPUs (AMD EPYC).", "VASP, vdW-DF3-opt2 relaxation, 2 runs (4 atoms, 3 steps): 61 s (486 k-points) and 2.1 min (2,816 k-points) on 16 vCPUs (Intel Xeon).", "VASP, vdW-DF3-opt2 single point with band energies (4 atoms, 1,152 k-points, bands at 174 k-points): 35 s on 16 vCPUs (AMD EPYC).", "Together these used 3.6 vCPU-hours."]}}